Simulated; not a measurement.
{"material": "amorphous Si₉₃Al₇ oxynitride with 48% N", "nominal_atomic_percent": {"Al": 2.71, "N": 29.43, "O": 31.88, "Si": 35.98}, "how_its_cells_were_made": "The learned potential PET-MAD-S 1.6 cooled 6 melts of about 97 atoms (starting temperature 3900 to 4300 K) at 86 to 94 K/ps, with its pressure corrected to DFT's, to 45% of their starting temperature, and then to 300 K in a few ps. VASP, in r²SCAN+rVV10 without spin, then relaxed each glass's atoms and volume at 0 K. Springs kept the hot anions from pairing. So fast a quench leaves more disorder than a real glass has, and the composition may really crystallise or unmix.", "cell": "Number 1 of 6. One cell's values scatter about the glass's.", "atoms_in_the_cell": {"Al": 3, "N": 29, "O": 31, "Si": 35}, "structure": {"method": "A learned potential's quench, last relaxed in r²SCAN+rVV10 by our DFT code.", "cubic_cell_side_angstrom": 10.682, "positions_angstrom": {"Al": [[3.73, 7.21, 5.89], [7.76, 10.59, 2.7], [3.34, 7.51, 10.24]], "N": [[0.73, 4.78, 8.29], [7.16, 8.87, 3.24], [7.7, 8.07, 0.42], [3.42, 5.81, 7.04], [9.71, 4.97, 0.28], [7.76, 0.21, 0.92], [9.38, 6.69, 9.17], [4.23, 0.95, 9.76], [0.66, 6.05, 2.27], [3.36, 5.27, 2.92], [5.08, 9.65, 5.32], [6.82, 2.05, 9.57], [7.48, 3.05, 6.89], [0.73, 4.83, 4.69], [2.79, 8.73, 6.36], [1.88, 2.96, 6.41], [6.09, 0.78, 7.36], [3.61, 0.85, 6.0], [5.79, 4.61, 8.49], [1.11, 10.62, 9.89], [0.23, 9.59, 5.63], [0.93, 6.88, 6.54], [4.6, 7.39, 4.26], [4.39, 2.82, 1.51], [0.54, 8.11, 0.39], [3.06, 0.14, 1.14], [2.5, 9.99, 3.84], [3.04, 7.85, 1.73], [9.05, 5.77, 6.59]], "O": [[3.65, 2.82, 4.18], [10.31, 2.41, 1.75], [8.85, 8.6, 7.07], [9.44, 1.64, 9.99], [7.96, 3.01, 1.04], [4.56, 3.33, 6.51], [5.71, 6.84, 2.02], [0.7, 8.32, 3.17], [1.82, 3.48, 2.57], [6.96, 7.0, 8.12], [8.47, 0.36, 5.98], [4.86, 9.63, 2.65], [0.33, 2.07, 4.32], [8.49, 6.61, 2.01], [0.98, 2.28, 8.97], [8.71, 4.1, 8.62], [0.0, 10.68, 2.94], [9.66, 6.77, 4.33], [9.96, 3.24, 6.29], [6.32, 1.35, 5.0], [9.25, 4.44, 2.89], [4.87, 6.8, 9.89], [2.17, 6.69, 9.28], [6.6, 10.0, 9.46], [3.17, 3.72, 8.65], [10.15, 0.44, 7.76], [0.62, 8.76, 8.23], [7.2, 5.64, 10.43], [3.36, 9.1, 9.63], [8.56, 1.25, 3.42], [9.33, 9.58, 9.72]], "Si": [[8.01, 1.7, 0.1], [5.83, 0.71, 9.04], [7.14, 7.68, 1.98], [2.82, 10.49, 10.11], [8.58, 6.5, 0.07], [0.79, 9.7, 3.97], [4.05, 1.48, 0.72], [4.2, 6.74, 2.73], [9.57, 10.06, 6.66], [8.8, 4.12, 6.91], [10.12, 1.51, 3.09], [0.02, 1.02, 9.18], [1.15, 8.56, 6.72], [3.39, 2.51, 5.73], [10.05, 5.11, 9.3], [7.32, 1.47, 6.32], [7.0, 3.39, 8.54], [9.36, 3.71, 1.42], [0.24, 9.09, 9.81], [4.28, 4.44, 7.67], [7.85, 9.61, 10.45], [1.19, 7.61, 1.78], [3.28, 9.62, 2.33], [5.27, 0.5, 5.94], [9.74, 5.99, 2.92], [8.56, 7.11, 7.71], [1.85, 6.09, 7.84], [0.59, 3.25, 5.35], [10.47, 6.07, 5.57], [1.62, 4.99, 3.15], [5.55, 8.83, 3.94], [3.48, 3.5, 2.71], [6.15, 6.11, 9.28], [3.33, 9.97, 5.35], [1.69, 3.37, 8.08]]}}, "density": {"method": "The volume that VASP's r²SCAN+rVV10 gave after the learned potential's quench.", "known_error": "It was 4% from the measured density (root mean square) in 45 oxide glasses and dense films.", "g_per_cm3": 2.68}, "thermal_conductivity": {"method": "Calculated by the harmonic theory of Allen and Feldman, in r²SCAN+rVV10 without spin, by our plane-wave PAW DFT code. That relaxed the cell's atoms again at its volume, to 0.003 eV/Å, and found its force constants by perturbation theory, at 500 eV and Γ. They were interpolated to 4×4×4 wavevectors, with the long-ranged forces of the Born charges. A mode's diffusivity sums its couplings to the others by the heat flux, and we gave that sum's delta function a Gaussian's standard deviation of 1.7 meV, which is four spacings of the lower half of the modes. The modes have Bose–Einstein statistics, and the structure is frozen at every temperature. Anharmonicity, the long free paths of sound waves, any electrons' heat and a film's interfaces are left out.", "known_error": "It usually reads low, and it failed its check on films. For about 55 bulk oxide glasses at room temperature, it gave a median 0.8 of the measured value, and 0.65 to 1.1 for eight in ten. About a quarter of those were measured as diffusivities, which we multiplied by our own heat capacities. For 19 oxide and nitride films the median was 0.8 too, but that range was 0.5 to 1.6, and it predicted the changes between one laboratory's films no better than assuming none. In–Zn and In–Ga–Zn oxides read 0.45 to 0.75, and no oxide of Hf or Zr could be checked. Other temperatures are nearly unchecked, and the cold values can be much lower still, as Si₃N₄'s was at 100 K.", "at_300_k_w_per_m_k": 1.1, "along_x_y_and_z_at_300_k_w_per_m_k": [1.09, 1.21, 0.996], "by_temperature_w_per_m_k": {"100 K": 0.447, "150 K": 0.686, "200 K": 0.863, "250 K": 0.995, "300 K": 1.1, "400 K": 1.23, "500 K": 1.32, "600 K": 1.38}}, "dielectric_response": {"method": "Perturbation theory in r²SCAN+rVV10 by our DFT code, on a shifted 2×2×2 mesh, with the ions' part from the harmonic modes at Γ. One soft mode can dominate that part in a cell.", "known_error": "These weren't themselves checked against measurements. In 356 oxide cells both constants were a median 2% above those of a method in VASP, whose static constant erred by about 25% against measured oxides. That one was 1.6 to 1.8 times too high for five of nine films with much La or Zr, and only 0.4 to 0.6 of the four highest measured constants, those of Nb₂O₅, SrTa₂O₆, LaLuO₃ and a bismuth borate.", "electronic_dielectric_constant": 3.06, "static_dielectric_constant": 6.28, "mean_born_charges_e": {"Al": 2.73, "N": -2.18, "O": -1.85, "Si": 3.21}}, "run_times": ["r²SCAN+rVV10 relaxation, perturbation theory with a field and Allen–Feldman sums in our DFT code (98 atoms): 349 s on 16 vCPUs (AMD EPYC)."]}